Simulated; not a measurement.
{"stack_from_the_bottom_up": "W(110) | Ru2Al3(110)", "subject": "The electrical resistance and the adhesion of a clean, sharp join of two conductors, as at the floor of a via in a chip's wiring.", "series": ["Sharp joins with W(110) (what changes is the other conductor, and with it the match of the lattices)", "Sharp joins with Ru2Al3(110) (what changes is the other conductor, and with it the match of the lattices)"], "method": {"structure": "Plane-wave PAW r²SCAN in our DFT code, at 0 K, with a smooth cutoff centred on 450 eV and no spin–orbit coupling. The slab has 140 atoms and 93 Å², with vacuum beyond it and a dipole correction. Its crystals share one plane lattice, at which each bulk was relaxed along the normal. Each lead's outer planes keep that bulk's spacing, and the upper ones move as one block. The rest was relaxed with 10 k-points in the plane and 0.2 eV of Gaussian smearing, without spin.", "search": "The learned potentials PET-MAD-XS and PET-MAD proposed forms, in 360 relaxations and short anneals. Those varied each crystal's translation and twin, and the number of each lead's atoms at its face (by whole formula units), which come from or go to its bulk. 2 of 2 independent searches ended within 0.01 J/m² of PET-MAD's lowest. r²SCAN relaxed 4 forms, and the lowest that kept both leads' crystals whole is given, whose start PET-MAD had put 0.02 J/m² over its own. The faces, their terminations and orientation, and the repeat were chosen, and not searched. The interfaces were kept sharp, so mixing and reaction weren't tried.", "resistance": "Landauer transmission at zero bias between two semi-infinite perfect crystals, from plane-wave PAW DFT in our DFT code, in r²SCAN, PBEsol, LAK (the meta-GGA of Lebeda, Aschebrock and Kümmel) and PBEsol+SOC (with spin–orbit coupling), all on one structure. The junction's potential comes from a slab of 280 atoms, with about 15 Å or more of each crystal, k-points that span 38 Å or more, a Gaussian smearing of 0.1 eV and no search for lower electronic states. Each crystal's potential comes from a bulk run of its own. The plane waves fade out smoothly around 450 eV in r²SCAN, 360 eV in PBEsol, 570 eV in LAK and 360 eV in PBEsol+SOC. The conductance per area, G, is averaged over the electrons' energies at 300 K, with the atoms at rest, and is summed over 68 inequivalent k-points in r²SCAN, on a fixed mesh of 22×6. With G₁ and G₂ the perfect crystals' ballistic conductances, the specific resistance is 1/G − (1/G₁ + 1/G₂)/2, a formula that takes the arriving electrons' directions to be randomised. 1 fΩ m² is 10⁻¹⁵ Ω m².", "adhesion": "The work of adhesion parts two materials. A bare lead is left with a perfect, pure face, for which any atoms come from or go to its bulk. Each half keeps the stack's plane lattice, and was shaken and relaxed by r²SCAN, with no search for reconstructions. The energies are single points with 18 k-points and 0.15 eV of smearing, extrapolated to none, each with a search for lower electronic states, which tries other magnetic orders in r²SCAN only. PBEsol and RPBE use r²SCAN's structures, scaled evenly to their own mean volume of the two leads."}, "checks_and_errors": {"resistance": "This method missed its lab check. On sharp joins of 27 pairs of elemental metals, the main method differed from the resistances measured in cold, mostly sputtered multilayers by a factor of 1.8 on average, with 16 too high, and several off by over threefold. A magnet counted by a quarter of the sum of its two spins' resistances. Without the 4 pairs that mix most in those samples the mean factor was 1.6. Where two pairs' measurements differ by over 75%, it ordered them rightly 83% of the time. Through a layer of h-BN it was many orders of magnitude under the one measurement, whose transferred sheet may not have been in clean contact. We found no usable measurement for a conducting liner, a residue or a compound's join. As a second code, SIESTA with TBtrans repeated 88 of our smaller junctions in PBEsol, on the same structures and by the same formula. Of those, 53 had a liner or residue, and 81 were drawn at random. It gave no result on 2 more. It hadn't finished 2 more. Our DFT code's whole resistance differed from SIESTA's by a median 1.9%, and by at most 17%.", "adhesion": "Works of adhesion missed our lab check, on 12 similar pairs, nearly all with Cu. Clean cells at 0 K differed from the measurements, most of which were made hot, by 99% of their size on average (10 too high).", "our_tests_of_these_stacks": "In 12 stacks, longer leads with refined k-points moved the resistance by under 4%, but by 9% through graphene. In eight, denser k-points moved the work by under 1%. Relaxing 4 Å more of each lead moved the work by up to 3%, and the resistance by up to 4% in six joins and by 5, 9 and 21% through three crystalline films. In 12 joins drawn at random, a search of twice the effort from another seed found a form over 0.01 J/m² lower once, by 0.02 J/m². Another orientation can change both values far more. ", "limits": "A real join is often rough, mixed or contaminated. A small repeat has no widely spaced misfit dislocations, and fixes the crystals' orientation and strain."}, "layers_in_r²SCAN": {"lower W": {"crystal": "bcc", "surface_cells": 13, "principal_strains_in_the_plane_percent": [2.0, -1.5], "strain_along_the_normal_percent": -0.1}, "upper Ru2Al3": {"crystal": "Os2Al3 type", "surface_cells": 3, "principal_strains_in_the_plane_percent": [1.5, -1.9], "strain_along_the_normal_percent": 0.2, "least_angle_between_its_closest_rows_and_those_of_the_crystal_below_deg": 1}, "atoms_added_to_the_lower_and_the_upper_lead's_perfect_face": [0, 0]}, "resistance": {"by_method": {"r²SCAN": {"specific_resistance_fOhm_m2": 2.89, "conductance_per_fOhm_m2": 0.2238, "perfect_crystal's_ballistic_conductance_per_fOhm_m2": {"lower W": 0.804, "upper Ru2Al3": 0.52}, "percent_of_channels_reflected": {"lower W": 72.2, "upper Ru2Al3": 57.0}, "percent_that_must_reflect_for_want_of_a_channel_at_the_same_wavevector_of_this_cell": {"lower W": 42.0, "upper Ru2Al3": 11.0}, "change_in_the_resistance_on_every_other_k_point_percent": 1.0}, "PBEsol": {"specific_resistance_fOhm_m2": 2.71, "conductance_per_fOhm_m2": 0.2365, "perfect_crystal's_ballistic_conductance_per_fOhm_m2": {"lower W": 0.901, "upper Ru2Al3": 0.52}, "percent_of_channels_reflected": {"lower W": 73.7, "upper Ru2Al3": 54.5}, "percent_that_must_reflect_for_want_of_a_channel_at_the_same_wavevector_of_this_cell": {"lower W": 46.0, "upper Ru2Al3": 6.0}, "change_in_the_resistance_on_every_other_k_point_percent": -0.4}, "LAK": {"specific_resistance_fOhm_m2": 3.0, "conductance_per_fOhm_m2": 0.2131, "perfect_crystal's_ballistic_conductance_per_fOhm_m2": {"lower W": 0.69, "upper Ru2Al3": 0.518}, "percent_of_channels_reflected": {"lower W": 69.1, "upper Ru2Al3": 58.8}, "percent_that_must_reflect_for_want_of_a_channel_at_the_same_wavevector_of_this_cell": {"lower W": 35.0, "upper Ru2Al3": 13.0}, "change_in_the_resistance_on_every_other_k_point_percent": 0.1}, "PBEsol+SOC": {"specific_resistance_fOhm_m2": 2.92, "conductance_per_fOhm_m2": 0.2188, "perfect_crystal's_ballistic_conductance_per_fOhm_m2": {"lower W": 0.751, "upper Ru2Al3": 0.509}, "percent_of_channels_reflected": {"lower W": 70.9, "upper Ru2Al3": 57.0}, "percent_that_must_reflect_for_want_of_a_channel_at_the_same_wavevector_of_this_cell": {"lower W": 40.0, "upper Ru2Al3": 12.0}, "change_in_the_resistance_on_every_other_k_point_percent": -1.6}}, "range_across_methods_as_percent_of_their_mean": 10.1, "what_it_adds_to_a_via_of_10_by_10_nm_in_r²SCAN_ohm": 28.9, "specific_resistance_if_the_join_scattered_every_electron_at_random_from_r²SCAN's_leads_fOhm_m2": 1.58}, "adhesion": {"lower W | upper Ru2Al3": {"work_of_adhesion_J_m2": {"r²SCAN": 4.46, "PBEsol": 4.63, "RPBE": 3.81}, "work_functions_of_the_parted_faces_in_r²SCAN_eV": {"lower half": 4.83, "upper half": 4.62}}}, "other_low_forms": [{"r²SCAN_energy_over_the_given_form_J_m2": 0.023, "r²SCAN_specific_resistance_fOhm_m2": 3.63}], "with_copper_for_comparison": {"Cu(111) | W(110)": {"specific_resistance_fOhm_m2": {"r²SCAN": 3.02, "PBEsol": 2.52, "LAK": 4.1, "PBEsol+SOC": 2.96}, "work_of_adhesion_J_m2": {"r²SCAN": 3.84, "PBEsol": 4.06, "RPBE": 3.1}}, "Cu(111) | Ru2Al3(110)": {"specific_resistance_fOhm_m2": {"r²SCAN": 1.68, "PBEsol": 1.63, "LAK": 1.74}, "work_of_adhesion_J_m2": {"r²SCAN": 3.0, "PBEsol": 3.17, "RPBE": 2.32}}}, "bonds_and_charges_in_r²SCAN": {"lower W | upper Ru2Al3": {"spacing_of_the_two_first_layers_A": 2.31, "their_ranges_of_heights_A": [0.13, 0.39], "pairs_of_the_two_materials": {"W-Al": {"shortest_A": 2.67, "within_3.19_A": {"per_nm2": 26.9, "mean_A": 2.86}}, "W-Ru": {"shortest_A": 2.57, "within_3.48_A": {"per_nm2": 21.5, "mean_A": 2.92}}}, "atoms_at_the_interface": {"lower W": {"W": {"atoms": 13, "mean_bader_charge_e": -0.11}}, "upper Ru2Al3": {"Al": {"atoms": 9, "mean_bader_charge_e": 1.86}, "Ru": {"atoms": 6, "mean_bader_charge_e": -2.4}}}}, "the leads' deeper relaxed planes": {"lower W": {"W": {"atoms": 26, "mean_bader_charge_e": 0.01}}, "upper Ru2Al3": {"Al": {"atoms": 18, "mean_bader_charge_e": 1.98}, "Ru": {"atoms": 12, "mean_bader_charge_e": -3.05}}}, "net_bader_charge_e_per_nm2": {"lower W": -1.3, "upper Ru2Al3": 1.3}}, "structure": {"about": "The relaxed slab. Its first 26 atoms and its next 30 are perfect crystal, which the lower and the upper lead continue.", "cell_A": [[4.4166, 0.0, 0.0], [-2.2083, 21.0137, 0.0], [0.0, 0.0, 34.0]], "atoms_A": [["W", 2.208, 14.548, 8.738], ["W", 0.0, 12.932, 8.738], ["W", 2.208, 11.315, 8.738], ["W", 0.0, 9.699, 8.738], ["W", 2.208, 8.082, 8.738], ["W", 0.0, 6.466, 8.738], ["W", 2.208, 4.849, 8.738], ["W", 0.0, 3.233, 8.738], ["W", 2.208, 1.616, 8.738], ["W", 0.0, 0.0, 8.738], ["W", 0.0, 19.397, 8.738], ["W", 2.208, 17.781, 8.738], ["W", 0.0, 16.164, 8.738], ["W", 2.208, 12.932, 6.5], ["W", 0.0, 11.315, 6.5], ["W", 2.208, 9.699, 6.5], ["W", 0.0, 8.082, 6.5], ["W", 2.208, 6.466, 6.5], ["W", 0.0, 4.849, 6.5], ["W", 2.208, 3.233, 6.5], ["W", 0.0, 1.616, 6.5], ["W", 2.208, 0.0, 6.5], ["W", 2.208, 19.397, 6.5], ["W", 0.0, 17.781, 6.5], ["W", 2.208, 16.164, 6.5], ["W", 0.0, 14.548, 6.5], ["Al", -0.695, 16.695, 24.311], ["Al", 3.721, 2.686, 24.311], ["Al", 1.513, 9.69, 24.311], ["Al", -0.695, 19.427, 24.311], ["Al", 3.721, 5.418, 24.311], ["Al", 1.513, 12.423, 24.311], ["Al", 1.513, 20.967, 24.311], ["Al", 1.513, 6.958, 24.311], ["Al", -0.695, 13.963, 24.311], ["Ru", 1.513, 1.194, 24.311], ["Ru", -0.695, 8.199, 24.311], ["Ru", 1.513, 15.204, 24.311], ["Ru", 1.513, 18.186, 24.311], ["Ru", 1.513, 4.177, 24.311], ["Ru", -0.695, 11.182, 24.311], ["Al", 1.513, 16.695, 26.492], ["Al", 1.513, 2.686, 26.492], ["Al", -0.695, 9.69, 26.492], ["Al", 1.513, 19.427, 26.492], ["Al", 1.513, 5.418, 26.492], ["Al", -0.695, 12.423, 26.492], ["Al", -0.695, 20.967, 26.492], ["Al", -0.695, 6.958, 26.492], ["Al", 1.513, 13.963, 26.492], ["Ru", 3.721, 1.194, 26.492], ["Ru", 1.513, 8.199, 26.492], ["Ru", -0.695, 15.204, 26.492], ["Ru", -0.695, 18.186, 26.492], ["Ru", 3.721, 4.177, 26.492], ["Ru", 1.513, 11.182, 26.492], ["W", -2.019, 19.416, 15.416], ["W", 0.12, 17.726, 15.512], ["W", 2.221, 16.114, 15.492], ["W", -0.041, 14.425, 15.45], ["W", 2.122, 12.842, 15.409], ["W", -0.124, 11.257, 15.379], ["W", 2.092, 9.697, 15.463], ["W", -0.124, 8.138, 15.378], ["W", 2.121, 6.552, 15.411], ["W", -0.044, 4.969, 15.448], ["W", 2.221, 3.279, 15.493], ["W", 0.118, 1.67, 15.512], ["W", 0.191, 20.99, 15.413], ["W", 2.273, 17.773, 13.254], ["W", 0.017, 16.147, 13.242], ["W", 2.199, 14.543, 13.216], ["W", -0.037, 12.918, 13.19], ["W", 2.146, 11.306, 13.183], ["W", -0.062, 9.698, 13.193], ["W", 2.146, 8.09, 13.182], ["W", -0.039, 6.478, 13.191], ["W", 2.197, 4.852, 13.216], ["W", 0.016, 3.249, 13.243], ["W", 2.272, 1.622, 13.254], ["W", 0.082, 0.011, 13.211], ["W", 0.082, 19.385, 13.211], ["W", 2.217, 16.164, 10.994], ["W", -0.005, 14.554, 10.981], ["W", 2.191, 12.935, 10.97], ["W", -0.026, 11.319, 10.964], ["W", 2.18, 9.698, 10.962], ["W", -0.026, 8.077, 10.964], ["W", 2.191, 6.462, 10.971], ["W", -0.006, 4.842, 10.982], ["W", 2.217, 3.232, 10.994], ["W", 0.025, 1.618, 10.999], ["W", 2.244, 0.0, 10.987], ["W", 2.244, 19.396, 10.987], ["W", 0.025, 17.778, 10.998], ["Al", 1.391, 16.802, 18.01], ["Al", 1.397, 2.579, 18.011], ["Al", -0.42, 9.694, 17.743], ["Al", 1.115, 19.479, 17.769], ["Al", 1.667, 5.242, 17.7], ["Al", -0.477, 12.566, 17.674], ["Al", -1.092, 20.914, 17.769], ["Al", -0.471, 6.82, 17.671], ["Al", 1.661, 14.139, 17.703], ["Ru", 3.42, 1.161, 17.776], ["Ru", 1.773, 8.169, 17.624], ["Ru", -0.625, 15.403, 17.76], ["Ru", -0.998, 18.217, 17.778], ["Ru", 3.797, 3.977, 17.758], ["Ru", 1.768, 11.219, 17.626], ["Al", -0.765, 16.729, 20.046], ["Al", 3.653, 2.653, 20.044], ["Al", 1.644, 9.691, 19.892], ["Al", -0.852, 19.461, 20.0], ["Al", 3.779, 5.396, 19.919], ["Al", 1.607, 12.447, 19.897], ["Al", 1.357, 20.934, 19.999], ["Al", 1.609, 6.935, 19.895], ["Al", -0.641, 13.986, 19.922], ["Ru", 1.352, 1.138, 20.003], ["Ru", -0.578, 8.161, 19.862], ["Ru", 1.547, 15.211, 19.965], ["Ru", 1.351, 18.243, 20.004], ["Ru", 1.55, 4.171, 19.963], ["Ru", -0.58, 11.222, 19.863], ["Al", 1.485, 16.692, 22.158], ["Al", 1.486, 2.69, 22.157], ["Al", -0.637, 9.691, 22.082], ["Al", 1.448, 19.435, 22.183], ["Al", 1.54, 5.437, 22.137], ["Al", -0.652, 12.417, 22.11], ["Al", -0.76, 20.96, 22.183], ["Al", -0.651, 6.964, 22.109], ["Al", 1.539, 13.945, 22.138], ["Ru", 3.655, 1.19, 22.161], ["Ru", 1.566, 8.194, 22.096], ["Ru", -0.68, 15.19, 22.134], ["Ru", -0.762, 18.191, 22.162], ["Ru", 3.738, 4.191, 22.133], ["Ru", 1.565, 11.187, 22.097]]}, "run_times": ["r²SCAN relaxation of a bulk crystal, in our DFT code, 2 runs (1 to 5 atoms): 5 to 29 s each on 8 vCPUs (AMD EPYC).", "r²SCAN relaxation of the bulk crystals on their common plane lattice, in our DFT code (5 atoms): 41 s on 16 vCPUs (AMD EPYC).", "search for the stack's forms with the learned potentials PET-MAD-XS and PET-MAD, 2 runs (140 atoms): 663 to 1,004 s each on 16 vCPUs (AMD EPYC).", "r²SCAN relaxation of the stack, in our DFT code, 3 runs (140 atoms): 21 to 37 s each on one H100.", "r²SCAN relaxation of the stack, in our DFT code (139 atoms): 1,784 s on 16 vCPUs (Intel Xeon 6975P-C).", "r²SCAN single point of a strained bulk crystal, in our DFT code (1 atoms): 24 s on 16 vCPUs (Intel Xeon 6975P-C).", "r²SCAN single point, in our DFT code, 2 runs (140 atoms): 82 to 89 s each on one H100.", "r²SCAN relaxation of one of the parted halves, in our DFT code, 2 runs (65 to 75 atoms): 166 s each on 16 vCPUs (Intel Xeon).", "r²SCAN single point, in our DFT code, 2 runs (65 to 75 atoms): 1,075 to 1,294 s each on 16 vCPUs (AMD EPYC, Intel Xeon).", "PBEsol relaxation of a bulk crystal, in our DFT code (1 atoms): 4 s on 8 vCPUs (AMD EPYC).", "PBEsol relaxation of a bulk crystal, in our DFT code (5 atoms): 41 s on 16 vCPUs (Intel Xeon).", "PBEsol single point, in our DFT code, 2 runs (65 to 75 atoms): 481 to 1,094 s each on 16 vCPUs (Intel Xeon).", "RPBE relaxation of a bulk crystal, in our DFT code (1 atoms): 5 s on 8 vCPUs (AMD EPYC).", "RPBE relaxation of a bulk crystal, in our DFT code (5 atoms): 35 s on 16 vCPUs (Intel Xeon).", "RPBE single point, in our DFT code, 2 runs (65 to 75 atoms): 706 to 2,065 s each on 16 vCPUs (Intel Xeon).", "PBEsol single point, in our DFT code (140 atoms): 1,701 s on 32 vCPUs (Intel Xeon).", "RPBE single point, in our DFT code (140 atoms): 819 s on 32 vCPUs (AMD EPYC).", "r²SCAN transmission in our DFT code, 2 runs (280 atoms): 202 to 209 s each on one H100.", "PBEsol transmission in our DFT code (280 atoms): 176 s on one H100.", "LAK transmission in our DFT code (280 atoms): 276 s on one H100.", "PBEsol+SOC transmission in our DFT code (280 atoms): 1,197 s on one H100."]}